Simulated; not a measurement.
{"formula": "Er2OBr3", "space_group": "C2/m", "property": "relaxed structure and formation energy", "method": {"name": "r²SCAN+rVV10", "program": "our DFT code", "known_error": "On layered crystals in our tests, it missed measured formation enthalpies by 0.08 eV per atom and volumes by 1.9% on average. Its competing phases and elements may have used any of our builds. Put on one zero, their energies agreed within 0.13 meV per atom in nine of ten, but about one magnetic run in fifty ended in another state."}, "notes": ["The hull is built from a list of measured and predicted phases of these elements, in the same method. Most of those were relaxed by a learned potential and then loosely by DFT, which in a few left the potential's cell as it was.", "A label such as Er1 counts that element's sites, in the structure's order.", "Our list of phases has no other structure of this formula, so none was compared.", "Er is calculated as trivalent, with its 4f electrons held in the core, so their moment and levels are left out. Its PAW file is pslibrary's, regenerated with an added f projector that was set by agreement with VASP.", "Holding 4f in the core leaves false steps in formation energy from one lanthanide to the next. In our tests against measurement, and relative to La₂O₃, the sesquioxides in plain r²SCAN are bound too weakly by 0.4 eV for each Pr, 0.25 for Nd and 0.1 for Sm, and too strongly by up to 0.1 for Tb to Er and 0.2 for Tm. Gd's and Lu's, with 4f in the valence, are 0.15 and 0.2 too weak on that scale. The steps are smaller in alloys. The energy above the hull mostly cancels these steps. A frozen 4f shell overstates the lanthanides' contraction. In our r²SCAN tests against measured cells, insulators' volumes were typically 2% too large with Pr or Nd and 1 to 2% too small with Dy to Tm, against 0.5% too large with Y, La or Lu.", "The gap of a halide in r²SCAN+rVV10 is typically 25 to 35% too narrow, by our tests."], "values": {"formation_energy_eV_per_atom": -2.598, "energy_above_hull_meV_per_atom": 13, "band_gap_eV": 1.16, "gap_is_direct": false, "least_direct_gap_eV": 1.34, "density_g_per_cm3": 6.69, "volume_Å3_per_atom": 24.41, "magnetic_order_without_4f_moments": "none", "dimensions_of_bonding": 2, "is_polar": false, "nearest_neighbours_Å": {"Er–O": 2.19, "Er–Br": 2.85}, "neighbours": {"Er1": "2 O at 2.22 and 2.23 Å (91° apart), 5 Br (2 at 2.88, 2 at 2.89 and 1 at 3.80 Å) and 5 Er (1 at 3.12, 2 at 3.58 and 2 at 3.64 Å) [1 more Br at 4.49 Å]", "Er2": "2 O at 2.19 Å (124° apart) and 5 Br at 2.85 to 2.98 Å", "O": "4 Er (2 at 2.19, 1 at 2.22 and 1 at 2.23 Å)", "Br1": "3 Er (1 at 2.94 and 2 at 2.98 Å)", "Br2": "4 Er (3 at 2.88 and 1 at 3.80 Å)", "Br3": "3 Er (1 at 2.85 and 2 at 2.89 Å)"}, "lowest_mixture_of_other_formulas": [{"formula": "ErOBr", "space_group": "P4/nmm", "share_of_atoms": 0.5, "formation_energy_eV_per_atom": -3.317, "structure_is_from": "the Materials Project"}, {"formula": "Er2Br3", "space_group": "C2/m", "share_of_atoms": 0.278, "formation_energy_eV_per_atom": -1.728, "structure_is_by_analogy": true}, {"formula": "ErBr3", "space_group": "C2/m", "share_of_atoms": 0.222, "formation_energy_eV_per_atom": -2.126, "structure_is_by_analogy": true}], "energy_above_that_mixture_meV_per_atom": 13}, "structure": {"cell": {"a": 16.65, "b": 3.858, "c": 10.706, "beta": 121.58}, "sites": [["Er", "4i", 0.0756, 0, 0.4557], ["Er", "4i", 0.3695, 0, 0.2208], ["O", "4i", 0.081, 0, 0.6682], ["Br", "4i", 0.1643, 0, 0.0135], ["Br", "4i", 0.2765, 0, 0.3842], ["Br", "4i", 0.455, 0, 0.7667]], "relaxed_in": "r²SCAN+rVV10", "before_relaxation": {"source": "a calculated one from the Alexandria database", "space_group": "C2/m", "cell": {"a": 18.717, "b": 3.901, "c": 11.515, "beta": 126.37}, "sites": [["Er", "4i", 0.0672, 0, 0.4601], ["Er", "4i", 0.3682, 0, 0.2227], ["O", "4i", 0.0814, 0, 0.6671], ["Br", "4i", 0.1727, 0, 0.0093], ["Br", "4i", 0.2899, 0, 0.382], ["Br", "4i", 0.4703, 0, 0.7583]]}}, "notes_on_the_results": {"notes": ["DFT reaches this structure both by itself and after a learned potential has taken the relaxation's first steps. No distortion of lower symmetry was looked for, except any that an order of spins or orbitals brings, so the crystal may be unstable against one.", "Through its 2 O and 5 Br, Er1 shares edges with 9 Er, and a corner with 1 Er. Through its 2 O and 5 Br, Er2 shares edges with 8 Er, and a corner with 1 Er.", "The strongest bonds, judged by their lengths, form layers, and the shortest contact between those is Br–Br at 3.60 Å.", "The formation energy is relative to hcp Er (taken without spin, though weak 5d moments would lower that metal by about 20 meV per atom in r²SCAN with 4f frozen), O₂ molecules and solid Br₂.", "No moments survive from a start with parallel spins.", "The band gap is indirect, from a point near k = (0, 0.49, 0) to a point near k = (0.15, 0, −0.24). The least direct gap lies at the zone-boundary point k = (0, 0, 0.5). Here k is in the reciprocal axes of the conventional cell."]}, "run_times": {"relaxation_and_ground_state": ["The learned potential PET-OMat, first guess at the structure, which DFT may not use (12 atoms): 9 s on 4 vCPUs (Intel Xeon).", "Our DFT code, r²SCAN+rVV10 single point, 2 runs (12 atoms, 24 k-points, spin-polarised): 15 to 16 s each on 4 vCPUs (Intel Xeon).", "Our DFT code, r²SCAN+rVV10 relaxation, 4 runs (12 atoms): from 7 s (24 k-points, 6 steps) to 17 s (144 k-points, 2 steps) on 16 vCPUs (Intel Xeon), summing to 45 s.", "Our DFT code, r²SCAN+rVV10 relaxation (12 atoms, 20 k-points, 2 steps): 16 s on 4 vCPUs (Intel Xeon).", "Our DFT code, r²SCAN+rVV10 single point with band energies (12 atoms, 36 k-points, bands at 60 k-points): 19 s on 16 vCPUs (Intel Xeon).", "Our DFT code, r²SCAN+rVV10 single point with band energies (12 atoms, 36 k-points, bands at 20 k-points): 16 s on 4 vCPUs (Intel Xeon).", "Together these used 22 vCPU-minutes."]}}